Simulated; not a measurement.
{"formula": "NaDy(SO4)2·H2O", "space_group": "P3_121", "property": "orbital make-up of the electronic states", "method": {"name": "r²SCAN, with Löwdin's projections of the states", "program": "our DFT code", "known_error": "In our tests on 61 crystals, our DFT code and VASP agreed within 0.05 eV on a centre and 1 point on a share nine times in ten, but another choice of orbitals often changes a share by 10 to 60% of itself, and typically moves a centre by 0.1 eV, or by 0.3 for an early metal's d and 0.7 for a metal's p."}, "notes": ["Our DFT code projects the states on free atoms' orbitals, made orthogonal by Löwdin's method, and our own script averages over energy, so counts and shares are approximate.", "A shell's centre is the mean energy of the middle 80% of its filled states, over all its element's atoms, and its marks are the means around their 10% and 90% points. Its count includes its share of the bonds, so a formally empty shell has one too.", "What a shell has below the lowest energy that is counted, as in the 2s bands of N, O and F, is left out, so its count can be short.", "Energies are from the valence-band top, and states are counted down to −12 eV. A shell may have gaps between its marks, so its centre is a mean and needn't be a level. Weight in a distant band can pull a mark far out, and the centre too.", "The shares of the highest filled and the lowest empty state are means over any states that are degenerate with them. Those within 0.3 eV can differ, since a flatter band nearby can outweigh that state.", "The d shell of Dy is wide enough to take in part of the neighbours' states, so its weight in the filled states can be too high.", "The remaining notes are on the crystal's structure and ground state.", "Dy is calculated as trivalent, with its 4f electrons held in the core, so their moment and levels are left out. Its PAW file is pslibrary's, regenerated with an added f projector that was set by agreement with VASP.", "The gap in r²SCAN is usually too narrow, but the 4f levels that are left out, above all Pr's and Tb's, can really lie inside a wide gap, and make the real one narrower still."], "caution": "Some of these results are doubtful; see the notes after them.", "structure": {"cell": {"a": 6.827, "c": 12.661}, "sites": [["Na", "3a", 0.4739, 0, "1/3"], ["Dy", "3b", 0.4374, 0, "5/6"], ["H", "6c", 0.0406, 0.9503, 0.5442], ["S", "6c", 0.0142, 0.4572, 0.4069], ["O", "3b", 0.089, 0, "5/6"], ["O", "6c", 0.1254, 0.3839, -0.0043], ["O", "6c", 0.1331, 0.6496, 0.3332], ["O", "6c", 0.1284, 0.6214, 0.8508], ["O", "6c", 0.1736, 0.4148, 0.4677]], "relaxed_in": "r²SCAN", "starting_structure": "a calculated one from the Materials Project"}, "values": {"filled_shells": {"Dy 5d": {"electrons_per_atom": 1.2, "centre_eV": -3.87, "lower_mark_eV": -7.4, "upper_mark_eV": -0.8}, "H 1s": {"electrons_per_atom": 0.3, "centre_eV": -6.6, "lower_mark_eV": -7.2, "upper_mark_eV": -4.0}, "S 3p": {"electrons_per_atom": 1.2, "centre_eV": -5.99, "lower_mark_eV": -6.4, "upper_mark_eV": -4.3}, "O 2p": {"electrons_per_atom": 4.9, "centre_eV": -2.77, "lower_mark_eV": -6.6, "upper_mark_eV": -0.3}}, "shares_within_0.3_eV_of_the_valence_band_top_percent": {"O 2p": 98, "Dy 5d": 1, "the rest": 1}, "shares_within_0.3_eV_of_the_conduction_band_bottom_percent": {"H 1s": 13, "O 2p": 4, "Dy 5d": 3, "the rest": 81}, "shares_of_the_highest_filled_state_percent": {"O 2p": 99, "the rest": 1}, "shares_of_the_lowest_empty_state_percent": {"H 1s": 12, "O 2p": 2, "Dy 5d": 1, "the rest": 84}}, "ground_state": {"method": "r²SCAN", "program": "our DFT code", "energy_above_hull_meV_per_atom": 0, "magnetic_order_without_4f_moments": "none"}, "notes_on_the_results": {"notes": ["The rest of the states lies in shells that aren't named, such as most elements' outer s, or in no orbital, as between the atoms. At the conduction-band bottom it is so large that the named shells are a poor description. Most metals' empty p shells aren't projected on, so their neighbours' counts and shares take in part of that weight."]}, "run_times": {"this_property": ["Our DFT code, r²SCAN single point with density of states (45 atoms, 75 k-points, 500-point k-mesh for the density of states): 2.2 min on 16 vCPUs (AMD EPYC)."]}}